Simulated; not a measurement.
{"formula": "Fe2NiGaN", "space_group": "P4/mmm", "property": "altermagnetism and spin splitting", "method": {"name": "r²SCAN", "program": "The DFT code and BoltzTraP2 26.3.1", "known_error": "Its classing of a given order agreed with a second analysis for all 137 antiferromagnets in our tests, and r²SCAN overstated the largest splitting by 40% in the one metal that we set against photoemission (Yang et al., arXiv:2405.12575)."}, "notes": ["In the calculated order, spins are opposed in all of the Fe–Fe pairs at 2.69 Å and in none at 3.76 Å. The real crystal's pattern can be another.", "The remaining notes are on the crystal's structure and ground state.", "r²SCAN can give a metal moments that are too large, or that the real one lacks, and can choose the wrong order."], "values": {"is_altermagnet": true, "largest_spin_moment_within_a_sphere_μB": 2.26, "wave_type": "d", "mean_splitting_in_the_top_1_eV_of_filled_states_eV": 0.199, "mean_splitting_in_the_bottom_1_eV_of_empty_states_eV": 0.33, "largest_splitting_in_those_filled_states_eV": 1.59, "largest_spin_polarisation_of_a_current_percent": 24, "is_clearly_below_other_sorts_of_order": null, "best_other_order_less_best_altermagnet_meV_per_magnetic_atom": 52}, "structure": {"cell": {"a": 3.805, "c": 3.76}, "sites": [["Fe", "2e", 0, 0.5, 0.5], ["Ni", "1a", 0, 0, 0], ["Ga", "1c", 0.5, 0.5, 0], ["N", "1b", 0, 0, 0.5]], "relaxed_in": "r²SCAN", "starting_structure": "a calculated one from the Alexandria database"}, "ground_state": {"method": "r²SCAN", "program": "dft", "energy_above_hull_meV_per_atom": 152, "magnetic_order": "antiferromagnetic"}, "notes_on_the_results": {"notes": ["It is an altermagnet, of d-wave type. No translation or inversion takes one spin's atoms to the other's, but a fourfold rotation does. So the two spins' bands are split, with a sign that changes across two surfaces through Γ. Of the orders that were searched, the best that isn't an altermagnet lies 52 meV per Fe higher. That compares the best order of each sort on the structure and k-points of the search's rougher runs, and so leaves out what each gains by relaxing. An order that alternates from cell to cell is no altermagnet. For each of the 5 distinct ways to double the cell, the one that is most like this order was also run, with no atom moved from this order's own relaxed structure. The lowest of those, which alternates across the (111) planes, lies 59 meV per Fe higher. The energy that is given for the best other order counts the lowest of the doubled cells too.", "The splittings leave out spin–orbit coupling, and are between each band and the same band of the other spin at its k-point. A mean splitting is over a mesh of 1,009 k-points that is skewed to keep off the planes where symmetry allows no splitting. The largest splitting found in the top 1 eV of the filled states is 1.59 eV, between −0.46 and +1.13 eV from the Fermi level, at R. Bands are paired in order of energy, which understates a splitting where they cross. By BoltzTraP2, at 300 K and with one relaxation time for both spins, a current is polarised by up to 24%, one way along [0 1 0] and the other way along [1 0 0]."]}, "run_times": {"this_property": ["r²SCAN single point with band energies (5 atoms, 1,458 k-points, bands at 504 k-points, spin-polarised): 7 s on 16 vCPUs (AMD EPYC).", "BoltzTraP2, band interpolation and Boltzmann transport for one spin (5 atoms, 4 bands, 559 irreducible k-points): 6 s on 16 vCPUs (AMD EPYC).", "r²SCAN single point, 6 runs (spin-polarised): from 20 s (5 atoms, 768 k-points) to 61 s (10 atoms, 384 k-points) on 4 vCPUs (Intel Xeon), summing to 4.1 min.", "Together these used 20 vCPU-minutes."]}}